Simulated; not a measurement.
{"formula": "ZnAu2(CN)8·8H2O", "space_group": "P-1", "property": "point defect", "of": {"defect": "O vacancy", "site_is_one_of": [["O", "2i", 0.0151, 0.2547, 0.0304], ["O", "2i", 0.2613, 0.0285, 0.9123], ["O", "2i", 0.3974, 0.4476, 0.163], ["O", "2i", 0.4154, 0.7034, 0.0027]]}, "method": {"name": "r²SCAN+rVV10 supercell at one k-point, searched from several starting structures in PBEsol, corrected for its size, and set against HSE06's band edges", "program": "VASP 6.6.1, with our DFT code for the band edges and the permittivity, and pydefect 0.10.1 for the correction", "known_error": "Seven anion vacancies' levels were 0.6 eV from measured ones on average; formation energies were 0.5 eV off for Schottky and Frenkel pairs, nearly all in halides, and a like calculation of neutral oxygen vacancies was 0.8 eV off."}, "notes": ["Only the nearest neighbours are listed, so longer bonds may be left out.", "The remaining notes are on the crystal's structure and ground state.", "In our tests on compounds of Rh, Ir, Pd, Pt or Au with oxygen or a halogen, the gap in r²SCAN+rVV10 was typically 30 to 50% narrower than HSE06's, which may itself be too wide."], "caution": "Some of these results are doubtful; see the notes after them.", "values": {"stable_charges": null, "transition_levels": null, "formation_energy_with_fermi_level_at_valence_band_top_eV": null, "formation_energy_with_fermi_level_in_mid_gap_eV": null}, "structure": {"cell": {"a": 6.369, "b": 8.289, "c": 10.159, "alpha": 93.61, "beta": 104.9, "gamma": 99.47}, "sites": [["Zn", "1a", 0, 0, 0], ["Au", "1f", 0.5, 0, 0.5], ["Au", "1g", 0, 0.5, 0.5], ["C", "2i", 0.01, 0.4241, 0.6832], ["C", "2i", 0.0967, 0.7309, 0.5893], ["C", "2i", 0.3233, 0.0063, 0.3081], ["C", "2i", 0.4531, 0.2246, 0.5519], ["O", "2i", 0.0151, 0.2547, 0.0304], ["O", "2i", 0.2613, 0.0285, 0.9123], ["O", "2i", 0.3974, 0.4476, 0.163], ["O", "2i", 0.4154, 0.7034, 0.0027], ["N", "2i", 0.0215, 0.3826, 0.7906], ["N", "2i", 0.1523, 0.8645, 0.642], ["N", "2i", 0.2242, 0.0099, 0.1966], ["N", "2i", 0.4291, 0.3553, 0.5834], ["H", "2i", 0.0195, 0.3016, 0.9439], ["H", "2i", 0.1461, 0.3202, 0.0986], ["H", "2i", 0.2307, -0.0051, 0.8148], ["H", "2i", 0.2672, 0.7299, 0.9752], ["H", "2i", 0.3834, 0.1248, 0.9384], ["H", "2i", 0.4051, 0.6181, 0.0651], ["H", "2i", 0.4702, 0.4932, 0.2576], ["H", "2i", 0.4975, 0.3906, 0.1259]], "relaxed_in": "r²SCAN+rVV10", "starting_structure": "a measured one from the Crystallography Open Database"}, "ground_state": {"method": "r²SCAN+rVV10", "program": "our DFT code", "energy_above_hull_meV_per_atom": 298, "magnetic_order": "none"}, "notes_on_the_results": {"notes": ["Charges from +2 to 0 were calculated, in a supercell of 86 atoms whose images lie 9.6 Å apart. There, at one mean-value k-point, away from Γ, VASP relaxed ten defect structures with PBEsol, and then, with r²SCAN+rVV10, the best at each charge that the defect held. A relaxation stops, often at its first step in the second functional, once it is predicted to gain under 4 meV more in the first or 8 meV in the second, and that gain is counted. One that runs out of steps may have up to 50 meV left. The size correction (after Kumagai and Oba) uses a static permittivity of 3.7 to 4.4 by axis. Of the four sites that O has, only three were calculated.", "The band edges are HSE06's, by our DFT code, 5.5 eV apart. Aligned by the mean electrostatic potential, HSE06's valence-band top lies 1.05 eV below r²SCAN+rVV10's, and its conduction-band bottom 0.62 eV above r²SCAN+rVV10's, whose gap is 3.88 eV with the supercell's settings. These values leave out spin–orbit coupling, which hardly changes the ground state's gap. Unless it is said below, a deep level stays put while those edges move, so its depth changes by that edge's shift.", "The defect's levels aren't settled, since at a charge of +1 a run didn't finish or didn't settle.", "The study goes on without counting those runs of the defect, so none of the numbers below is settled. As the Fermi level rises through the gap, the defect's charge goes from +2 to 0. (+2/0) lies 2.80 eV above the valence-band top and 2.75 eV below the conduction-band bottom. It takes more than one electron at once (negative U), and there the charge +1 lies 0.11 eV higher.", "At a charge of +2, one H atom nearby moves 1.4 Å away from the site, and then has 1 N at 1.01 Å, while 2 other H atoms move 0.8 to 1.4 Å. At a charge of 0, its 2 nearest H (at first 0.98 Å away) move about 0.55 Å inwards.", "Formation energy, not settled: 1.28 eV with the Fermi level in mid-gap (−4.26 eV at the valence-band top and 1.33 eV at the conduction-band bottom), with a chemical potential, counted from the element at 0 K, of −2.29 eV for O, in equilibrium with elemental C, solid C₃H₆N₆ and solid NH₄CH₂O₂N from the Materials Project. By these energies the crystal can't form from H₂, N₂ and O₂ at 1000 K and 1 bar (−0.71 eV for H, −1.03 eV for N and −1.10 eV for O), so, of the growths that its competing phases allow, the one that needs the least of those gases is taken, whether or not it is the best. Where the energy is below zero, the defect would form until it had moved the Fermi level. These energies put the crystal 295 meV per atom above its competing phases of other formulas, so it is taken as level with them, which narrows the chemical potentials' range or fixes them.", "At a charge of +1 the defect can capture an electron from the conduction-band bottom, which frees 2.85 eV. Its luminescence isn't settled, since its levels aren't, so these numbers are only for information. The atoms then rearrange, by 8.0 amu^½ Å in mass-weighted distance, and give 1.74 eV to phonons, so the emission peaks at 1.12 eV. Of that relaxation, 0.22 eV is the correction for the cell's size, mostly for the ions' polarisation beyond it. The motion and its forces are only those within the cell. An atom moves by 1.5 Å or more, so that distance is too long if a like site lies nearer. By the forces that set off that motion, the phonons' mean energy is 47 meV, and so the Huang–Rhys factor is 37. That makes the band 0.67 eV wide at half its height in the cold, and 0.79 eV at 300 K. The two states' parabolas cross 0.18 eV up, which is the classical barrier to capture without light. Any error in HSE06's gap passes into these energies. This capture is at the level (+1/0), 2.69 eV above the valence-band top and 2.85 eV below the conduction-band bottom. That isn't among the levels above, since the state at a charge of +1 misses being stable by 0.11 eV where it comes nearest. In that state, with one unpaired electron and 75% of the atoms' spin on one C, one Au and one N, one H atom nearby moves 1.7 Å away from the site, and then has 1 N at 1.02 Å, while one other H atom moves 1.4 Å away from the site.", "At a charge of +1 at least one starting structure didn't settle, or rearranged the whole cell, and is left out. It didn't settle on every site, so a lower one may have been missed. No run was made at a negative charge, since the search stops where PBEsol shows no level of the defect's own for more electrons, so such a state isn't ruled out. Not every starting structure settled in the search for a distortion that traps an electron at a charge of +2, so a lower state at a charge of +1 may have been missed.", "These further numbers aren't settled. At a charge of +1 the search for a trapped electron found one that is bound by 2.92 eV, but its atoms hadn't come to rest. The distortion that traps the electron costs 1.81 eV, so that its light would peak at 0.81 eV.", "The remaining notes are on the crystal's structure and ground state.", "Its volume ends 6% smaller than in the measured structure from which it began. The calculation leaves out thermal and zero-point expansion."]}, "run_times": {"this_property": ["Our DFT code, r²SCAN single point, 2 runs (43 atoms): 9 s (24 k-points) and 25 s (90 k-points) on 16 vCPUs (AMD EPYC).", "Our DFT code, r²SCAN single point with band energies, 3 runs (43 atoms, 24 k-points): from 15 s (bands at 30 k-points) to 24 s (bands at 62 k-points) on 16 vCPUs (AMD EPYC), summing to 63 s.", "Our DFT code, HSE06 single point with band energies (43 atoms, 12 k-points, bands at 4 k-points): 4.6 min on 16 vCPUs (Intel Xeon).", "Our DFT code, r²SCAN single point with band energies (43 atoms, 45 k-points, bands at 4 k-points): 14 s on 16 vCPUs (Intel Xeon).", "Our DFT code, r²SCAN DFPT Γ-point phonons, permittivity and Born charges with their ground state (43 atoms, 24 k-points, further k-points of its own for the field's response): 2.5 min on 16 vCPUs (Intel Xeon).", "pydefect, finite-size charge corrections, 15 runs: 2 to 6 s each on 4 vCPUs, summing to 40 s.", "Its runs, timed or not, include those on the perfect crystal, and any on an element, but not those behind its hull of competing phases."]}}